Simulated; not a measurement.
{"formula": "CoGaAl2", "space_group": "Cmcm", "property": "surface energy and work function", "of": {"face": "(0 1 0)", "termination": "Ga, with 2 Al at 0.88 Å beneath it as cut"}, "method": {"name": "r²SCAN on a slab", "program": "dft", "known_error": "In our r²SCAN tests on four faces of Fe and Ni, work functions were 0.25 to 1.0 eV too low, and Fe's mean surface energy matched measurement; other magnets' are untested."}, "notes": ["The slab was started in the crystal's magnetic order, and no other was tried at the face.", "The surface stress is rough: in our test on one face of a metal, it went from 0.8 to 1.9 N/m with the mesh and the thickness.", "The moments are sizes, for each element's outermost atoms, however deep those lie. Each is within a sphere whose radius is about 0.4 of its atom's shortest bond, so a change in that bond at the face changes the value by that alone.", "The cut breaks 33.2 Ga–Al (2.79 Å), 8.3 Al–Al (2.64 Å) and 8.3 Co–Ga (2.61 Å) bonds per nm², for the two new faces together.", "The slab is bare and stoichiometric. A learned potential (PET-OMat) chose its cut and starting positions, from which r²SCAN relaxed it. A reconstruction may have been missed, and no other thickness was tried.", "The remaining notes are on the crystal's structure and ground state.", "r²SCAN puts the magnetic metals Cr, Fe and Co too low in energy beside many of their compounds, so one that has been made can seem unstable, most of all where that element is among its competing phases.", "r²SCAN can give a metal moments that are too large, or that the real one lacks, and can choose the wrong order."], "structure": {"cell": {"a": 2.981, "b": 9.181, "c": 8.095}, "sites": [["Co", "4c", 0, 0.2416, 0.25], ["Ga", "4c", 0, 0.957, 0.25], ["Al", "8f", 0, 0.3613, 0.5431]], "relaxed_in": "r²SCAN", "starting_structure": "a calculated one from the Alexandria database", "slab": {"atoms": 24, "thickness_A": 13.8, "surface_cell": {"a": 2.98, "b": 8.1, "gamma": 90.0}}}, "values": {"surface_energy_J_per_m2": 1.27, "work_function_eV": 4.55, "tensile_surface_stress_averaged_over_directions_N_per_m": 3.0, "outer_atoms_move_out_from_slab_middle_A": {"Ga": -0.2}, "moment_within_spheres_of_topmost_atoms_μB": {"Co": 0.73}, "their_moment_within_spheres_in_the_crystal_μB": {"Co": 0.59}}, "ground_state": {"method": "r²SCAN", "program": "dft", "energy_above_hull_meV_per_atom": 98, "magnetic_order": "antiferromagnetic"}, "run_times": {"this_property": ["The learned potential PET-OMat, first guess at the structure, which DFT may not use (8 atoms): 11 s on 4 vCPUs (AMD EPYC).", "The learned potential PET-OMat, screening and relaxations of candidate slabs, 3 runs (at most 96 atoms): from 22 s (1 face) to 4.2 min (13 faces) on 16 vCPUs (Intel Xeon), summing to 5.3 min.", "r²SCAN relaxation in a fixed cell (24 atoms, 65 k-points, spin-polarised, cell with vacuum, 6 steps): 3.1 min on 4 vCPUs (Intel Xeon 6975P-C).", "r²SCAN single point (24 atoms, 133 k-points, spin-polarised, cell with vacuum): 54 s on 16 vCPUs (AMD EPYC).", "r²SCAN single point (8 atoms, 1,995 k-points, spin-polarised): 3.3 min on 4 vCPUs (Intel Xeon Platinum 8175M).", "r²SCAN relaxation in a fixed cell, 2 runs (spin-polarised, cell with vacuum): 2.2 min (24 atoms, 52 k-points, 6 steps) and 6.2 min (16 atoms, 104 k-points, 5 steps) on 16 vCPUs (Intel Xeon).", "r²SCAN single point, 4 runs (spin-polarised): from 40 s (8 atoms, 3,249 k-points) to 1.8 min (8 atoms, 1,938 k-points) on 16 vCPUs, summing to 5.3 min.", "Together these used 5.7 vCPU-hours.", "These runs were for 3 cuts of its faces together."]}}